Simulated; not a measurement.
{"formula": "TiSe5", "space_group": "Cmcm", "property": "Bader charges", "method": {"name": "r²SCAN+rVV10, with Bader's analysis of the density", "program": "our DFT code", "known_error": "In our tests on over 100 crystals, our DFT code's and VASP's mean charges of an element differed by 0.01 e in the median, and by about 0.3 e at most, in perchlorates, where our DFT code's match a calculation with all the electrons."}, "notes": ["Sites are numbered by element in the order of the structure's list, and are given only where an element's atoms differ by 0.05 e or more.", "A Bader charge is not an oxidation state: in a salt it's usually smaller, and in an alloy it also counts how the atoms share the space.", "Our own script averages the atoms' charges, and gives any maximum of the density on a bond between two like atoms of a non-metal or metalloid to those atoms.", "Electrons between the atoms, as in an electride, count as an atom's unless the density has a maximum there."], "caution": "The crystal's structure or ground state is in some doubt; see the notes after the results.", "structure": {"cell": {"a": 3.565, "b": 13.451, "c": 12.182}, "sites": [["Ti", "4c", 0, 0.1819, 0.25], ["Se", "4c", 0, 0.825, 0.25], ["Se", "8f", 0, 0.2841, 0.0634], ["Se", "8f", 0, 0.4314, 0.6543]], "relaxed_in": "r²SCAN+rVV10", "starting_structure": "a calculated one, made by putting other elements into a structure from the Materials Project or the Crystallography Open Database and relaxing it with the learned potential PET-OMat"}, "values": {"mean_charges_e": {"Ti": 1.65, "Se": -0.33}, "charges_of_unlike_sites_e": {"Se1": -0.6, "Se2": -0.13, "Se3": -0.39}, "mean_basin_volumes_Å3": {"Ti": 9.4, "Se": 27.1}}, "ground_state": {"method": "r²SCAN+rVV10", "program": "our DFT code", "energy_above_hull_meV_per_atom": 4, "magnetic_order": "none"}, "notes_on_the_results": {"notes": ["The remaining notes are on the crystal's structure and ground state.", "The ground state's bands, in r²SCAN+rVV10, touch or overlap only slightly, and that functional can close a real gap."]}, "run_times": {"this_property": ["Our DFT code, r²SCAN+rVV10 single point with Bader charges (12 atoms, 225 k-points): 16 s on 16 vCPUs (Intel Xeon)."]}}